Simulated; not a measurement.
{"formula": "Cs2TaSeCl5", "space_group": "I4mm", "property": "relaxed structure and formation energy", "method": {"name": "r²SCAN+rVV10", "program": "dft"}, "notes": ["A learned potential took the relaxation's first steps, and DFT finished it. No distortion of lower symmetry was looked for, except any that an order of spins or orbitals brings, so the crystal may be unstable against one.", "The values with spin–orbit coupling rest on a further run, with no atom moved. All the others leave it out.", "The hull is built from a list of measured and predicted phases of these elements, in the same method. Most of those were relaxed by a learned potential and then loosely by DFT, which in a few left the potential's cell as it was.", "In our tests the cohesive energies of 22 transition metals missed by 0.4 eV per atom on average, and a compound carries its elements' errors in proportion.", "A label such as Cl1 counts that element's sites, in the structure's order.", "The formation energy is relative to bcc Cs, bcc Ta, trigonal Se and Cl₂ molecules.", "Our list of phases has no other structure of this formula, so none was compared.", "The gap of a halide in r²SCAN+rVV10 is typically 25 to 35% too narrow, by our tests.", "With spin–orbit coupling a gap in r²SCAN+rVV10 is usually too narrow, so it needn't be nearer the real one than the gap without."], "values": {"formation_energy_eV_per_atom": -1.926, "energy_above_hull_meV_per_atom": 0, "cohesive_energy_eV_per_atom": 4.05, "band_gap_eV": 2.15, "gap_is_direct": false, "least_direct_gap_eV": 2.22, "density_g_per_cm3": 4.26, "volume_Å3_per_atom": 30.44, "magnetic_order": "none", "formation_energy_with_spin_orbit_eV_per_atom": -1.925, "band_gap_with_spin_orbit_eV": 2.04, "least_direct_gap_with_spin_orbit_eV": 2.11, "dimensions_of_bonding": 3, "is_polar": true, "nearest_neighbours_Å": {"Ta–Se": 2.34, "Ta–Cl": 2.41, "Cs–Se": 3.63}, "neighbours": {"Cs": "2 Se at 3.63 Å and 10 Cl (6 at 3.64 and 4 at 3.67 Å) [CsSe₂Cl₁₀ cuboctahedron]", "Ta": "1 Se at 2.34 Å and 5 Cl (4 at 2.41 and 1 at 2.58 Å) [TaSeCl₅ octahedron, angles 84 to 96°]", "Se": "1 Ta at 2.34 Å and 4 Cs at 3.63 Å", "Cl1": "1 Ta at 2.58 Å and 4 Cs at 3.64 Å", "Cl2": "1 Ta at 2.41 Å and 4 Cs (2 at 3.64 and 2 at 3.67 Å)"}, "lowest_mixture_of_other_formulas": [{"formula": "CsTaCl6", "space_group": "C2/c", "share_of_atoms": 0.533, "formation_energy_eV_per_atom": -1.925, "structure_is_from": "the Materials Project"}, {"formula": "CsCl", "space_group": "Pm-3m", "share_of_atoms": 0.311, "formation_energy_eV_per_atom": -2.341, "structure_is_from": "the Materials Project"}, {"formula": "TaSe3", "space_group": "P2_1/m", "share_of_atoms": 0.089, "formation_energy_eV_per_atom": -0.762, "structure_is_from": "the Materials Project"}, {"formula": "TaSe2", "space_group": "P6_3/mmc", "share_of_atoms": 0.067, "formation_energy_eV_per_atom": -0.938, "structure_is_from": "the Materials Project"}], "energy_above_that_mixture_meV_per_atom": -41}, "structure": {"cell": {"a": 7.261, "c": 10.392}, "sites": [["Cs", "4b", 0, 0.5, 0], ["Ta", "2a", 0, 0, 0.2283], ["Se", "2a", 0, 0, 0.0035], ["Cl", "2a", 0, 0, 0.4763], ["Cl", "8c", 0.2331, 0.2331, 0.2518]], "relaxed_in": "r²SCAN+rVV10", "before_relaxation": {"source": "a guess, made by putting other elements into another crystal's structure, and relaxing or resizing it with learned potentials", "space_group": "I4mm", "cell": {"a": 7.369, "c": 10.564}, "sites": [["Cs", "4b", 0, 0.5, 0], ["Ta", "2a", 0, 0, 0.227], ["Se", "2a", 0, 0, 0.0046], ["Cl", "2a", 0, 0, 0.4715], ["Cl", "8c", 0.2296, 0.2296, 0.2505]]}}, "notes_on_the_results": {"notes": ["The relaxed crystal is itself among the listed phases, one built by analogy with a form of Cs₂TaSCl₅.", "No moments survive from a start with parallel spins.", "The band gap is indirect, from Γ to the zone-boundary point k = (0, 0, 1). The least direct gap lies at Γ. Here k is in the reciprocal axes of the conventional cell."], "on_the_method": {"known_error": "On compounds with a large volume per atom in our tests, it missed measured formation enthalpies by 0.06 eV per atom and volumes by 1.7% on average. Its competing phases and elements may have used any of our builds. Put on one zero, their energies agreed within 0.13 meV per atom in nine of ten, but about one magnetic run in fifty ended in another state."}}, "run_times": {"relaxation_and_ground_state": ["The learned potential PET-MAD, first guess at the structure, which DFT may not use (9 atoms): 15 s on 4 vCPUs (AMD EPYC).", "r²SCAN+rVV10 single point, 3 runs (9 atoms): from 7 s (3×3×3 k-mesh) to 18 s (3×3×3 k-mesh, spin-polarised) on 4 vCPUs (Intel Xeon), summing to 41 s.", "r²SCAN+rVV10 relaxation (9 atoms, 3×3×3 k-mesh, 6 steps): 20 s on 4 vCPUs (Intel Xeon).", "r²SCAN+rVV10 single point with band energies, 2 runs (9 atoms, 75 k-points): 11 s (bands at 11 k-points) and 18 s (bands at 43 k-points) on 4 vCPUs (Intel Xeon).", "r²SCAN+rVV10+SOC single point with band energies, 2 runs (9 atoms, 3×3×3 k-mesh): 7 s (bands at 9 k-points) and 11 s (with a search for the band edges over many further k-points) on 16 vCPUs (Intel Xeon).", "Together these used 12 vCPU-minutes."]}}